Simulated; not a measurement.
{"formula": "AgCuIrF6", "space_group": "P4_2nm", "property": "magnetic ground state among collinear orders", "method": {"name": "r²SCAN", "program": "dft", "known_error": "On oxides and halides that come out as metals without a U in our tests, it told rightly whether a magnet has a net moment or is an antiferromagnet in 25 of 44, and gave moments to 32 of 38 that have no magnetic order. Its competing phases and elements may have used any of our builds. Put on one zero, their energies agreed within 0.13 meV per atom in nine of ten, but about one magnetic run in fifty ended in another state."}, "notes": ["The moments are spins alone, and a site's is that within a sphere whose radius is about 0.4 of its atom's shortest bond.", "A label such as F2 counts that element's sites, in the structure's order.", "The values with spin–orbit coupling rest on a further run, with no atom moved and the spins started along c. All the others leave it out.", "Without a U, r²SCAN can turn an insulating oxide or halide with moments into a metal.", "r²SCAN can give a metal moments that are too large, or that the real one lacks, and can choose the wrong order."], "caution": "Some of these results are doubtful; see the notes after them.", "values": {"magnetic_order": "ferromagnetic", "kind_of_order_is_decided_in_this_method": true, "net_moment_μB_per_formula_unit": 1.0, "magnetisation_T": 0.096, "site_moments_μB": {"Ag": 0.07, "Cu": 0.56, "Ir": 0.13, "F2": 0.04}, "spin_polarisation_at_fermi_level_percent": -100, "whole_band_gap_of_the_insulating_spin_eV": 2.35, "with_spin_orbit": {"sizes_of_spin_moments_μB": {"Cu": 0.53}, "net_spin_moment_μB_per_formula_unit": 0.85}, "without_it_on_the_same_k_points": {"sizes_of_spin_moments_μB": {"Cu": 0.56}, "net_spin_moment_μB_per_formula_unit": 1.0}, "list_of_orders": [{"order": "parallel spins", "energy_meV_per_magnetic_atom": 0}, {"order": "spins opposed in all of the Cu–Cu pairs at 4.90 Å, half at 6.12 Å and none at 6.93 Å", "energy_meV_per_magnetic_atom": 6.5}, {"order": "spins opposed in none of the Cu–Cu pairs at 4.90 Å, half at 6.12 Å and none at 6.93 Å", "energy_meV_per_magnetic_atom": 6.8}, {"order": "spins opposed in half of the Cu–Cu pairs at 4.90 Å, half at 6.12 Å and half at 6.93 Å", "energy_meV_per_magnetic_atom": 11.0}]}, "structure": {"cell": {"a": 4.901, "c": 10.076}, "sites": [["Ag", "2a", 0, 0, 0], ["Cu", "2a", 0, 0, 0.3268], ["Ir", "2a", 0, 0, 0.6703], ["F", "4c", 0.1741, 0.1741, 0.514], ["F", "4c", 0.2091, 0.2091, 0.8145], ["F", "4c", 0.2129, 0.2129, 0.1801]], "relaxed_in": "r²SCAN", "starting_structure": "a calculated one from the Alexandria database"}, "ground_state": {"method": "r²SCAN", "program": "dft", "energy_above_hull_meV_per_atom": 92}, "notes_on_the_results": {"notes": ["By their coarse meshes of k-points, the list's energies can be several meV off.", "The polarisation is averaged over about 0.1 eV, and is negative since it favours the minority spin.", "This is the lowest state found from 14 collinear starts. The list's distances and energies, per Cu, are from rougher runs with fewer k-points, on the structure relaxed from parallel spins. With the full k-points, and relaxed only where that promised a gain, the best other state of short period (spins opposed in none of the pairs at 4.90 Å, all at 6.12 Å and none at 6.93 Å) lies 13.9 meV per Cu higher. An order that turns over less often, as with two layers up and two down, or unevenly, as with one spin in four, lies closer to parallel spins, at +6.3 meV per Cu with the full k-points, but isn't counted as the best other state. At least one more order whose period is longer than the shortest in its direction lies closer too, and isn't counted either. The list leaves out further states, from +13.9 up.", "It is a half-metal, with its gap in the majority spin.", "Spin–orbit coupling takes the ground state's density of states at the Fermi level from 0.40 to 0.62 per eV per atom. So large a change may come from a sharp peak, and is then unreliable."]}}